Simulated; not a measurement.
{"film": "amorphous InGaZnO₄", "defect": "one added H", "method": "Plane-wave PAW DFT in VASP 6.6.1, with the potentials In_d, Ga_d_GW, Zn, O and H, at 450 eV, in a periodic amorphous cell of about 72 metal atoms, made self-consistent at the one k-point (¼, ¼, ¼). Each run begins with a rough one in PBEsol, which in a charged cell gives a BRMIX warning, as it starts from neutral atoms. Every run is a single point at a structure that r²SCAN relaxed in our DFT code, in a cell that a learned potential had quenched. A defect's structure is a minimum from a search about one site. It needn't be the lowest there, nor its charge the stable one. The cell has one defect for about 100 O, and a uniform background cancels any charge. Its O are matched to the perfect film's by the least movement, which also names any vacant site, and a distance from the defect is from the nearest of that site and its H. r²SCAN and LAK are meta-GGAs, and HSE06 is a screened hybrid. A shift is a core electron's binding energy, as XPS sees it, less its element's mean in the perfect cell. An initial-state shift has no hole, and is that of the depth of r²SCAN's 1s level, for the metals too. A shift with the hole comes from the cost in total energy of taking an electron from one atom's O 1s, In 3d, Ga 2p or Zn 2p shell and out of the cell, while the valence electrons relax, without spin, and the atoms and the other core electrons are held. That cost less the 1s level's depth is set against its mean over eight O, or two atoms of that metal, drawn at random from the perfect cell, and the difference is added to the initial-state shift. A defect's cell is aligned with the perfect one on the levels of the half of the atoms that lie furthest from the defect. The atoms described are any hydroxyl's O, the nearest metal to any H on metal and, where electrons are trapped, the nearby metal or pair of metals whose spheres gain most s electrons in r²SCAN. Beside an H, those must also match the metals that hold the electrons in our DFT code. If that leaves no O or no metal, the most changed one is added, which is that within 4 Å whose 1s level the defect moves most, up or down. In, Ga and Zn count as bonded to O within 2.65, 2.35 and 2.5 Å, and to H within 2.45, 2.2 and 2.25, and H to O within 1.3.", "film's_making": "The film is modelled by 8 cubic, periodic and stoichiometric cells of 168 atoms, with no surface and no hydrogen of their own. A learned potential cooled each from a melt, at 10 K/ps from 1,900 to 700 K, at no pressure. r²SCAN relaxed the cells to zero pressure, though a cube keeps a shear stress of about 1 GPa, and aged them: it put a vacancy (neutral, and +2) or a proton at each O, or a hydride beside each metal atom, relaxed, undid that and relaxed again, and kept any form that was over 0.04 eV lower with no O–O or metal–metal bond. A wider search can still find lower ones. A sputtered or ALD film isn't made so, and its structure may differ.", "known_errors": "An initial-state shift can have the wrong sign beside a defect: in our first 450 or so defects, r²SCAN's hole added 0.4 to 1.0 eV at a hydroxyl, and took 0.3 to 1.0 eV from a metal with trapped electrons, 0.2 ± 0.1 from a hydride's metal and 0.1 ± 0.2 from an O beside a vacancy. Beside a charged defect that was alone, with no free carriers, the shifts would be roughly 0.2 eV higher for each positive charge and lower for each negative one, which can be 100% of them, and that isn't added. The few drawn atoms leave the zero of the shifts with a hole unsure by about 0.04 eV, or 8% of a shift of 0.5 eV. In five defects' cells, a cutoff of 600 eV or four k-points moved r²SCAN's shifts by at most 0.01 eV, or 2% of their mean size. Between gases, such shifts were within about 5% of those of PySCF with all electrons, though each metal had only two or three gases. No larger cell was tried, and no second code has repeated a film.", "lab_check": "Against hydroxyls' measured O 1s shifts in eight crystalline hydroxides and oxyhydroxides, r²SCAN's were 14% (0.16 eV) off on average, mostly too small, which passes our bar of 25%. LAK's and HSE06's were 12% off. In amorphous InGaZnO₄, ZnGa₂O₄ and ZnAl₂O₄, seven separations of O 1s from a metal's line, less the same in that metal's own oxide, were 92% (0.23 eV) off in r²SCAN, which misses that bar, though the sources themselves scatter by 0.1 to 0.3 eV. The shifts of metal–metal bonds in GaSe and InSe had the right sign and were 33% too small, but are too few for a test. No shift at a vacancy or a hydride was checked.", "series": "XPS shifts: added H atoms in amorphous InGaZnO₄", "cell": {"name": "cell 8, site 111", "atoms_with_no_defect": "In24 Ga24 Zn24 O96", "side_Å": 12.92, "film's_density_g/cm³": 5.84}, "charge": "−1", "hydrogen_is": "H on metal", "atoms_within_4_Å_of_the_defect_or_described_below,_by_their_numbers_in_this_cell,_xyz_in_Å": "H 168: 0.00 0.00 0.00; Zn 62: 1.38 -0.87 -0.32; Zn 57: -0.81 1.04 -1.12; Ga 42: -1.37 -1.73 -0.29; O 82: -1.29 -1.45 1.57; O 110: 1.12 2.24 0.18; O 165: -2.14 -0.39 -1.31; O 133: 0.30 -2.55 -0.58; O 111: 2.38 -0.35 1.30; In 19: 0.46 -0.89 2.59; In 17: -0.48 2.46 1.57; O 116: 2.37 -0.21 -1.84; O 85: 0.27 1.36 -2.69; O 149: -1.79 2.47 -0.13; O 79: 0.59 1.21 2.85; In 12: 2.59 1.90 -1.28; Zn 59: 1.01 -0.43 -3.32; In 5: 2.46 1.75 1.82; O 105: -2.28 1.81 2.71; O 158: 1.42 -2.79 2.45", "about_this_form": ["This form came from a search for H on metal, which usually isn't the lowest at this charge: in r²SCAN a hydroxyl beside a metal–metal bond is often lower."], "atoms": [{"line": "O 1s of atom 110", "is": "the most changed O within 4 Å", "neighbours_(and_how_many_O_each_metal_has)": "In at 2.10 Å (5 O), In at 2.13 Å (5 O), In at 2.18 Å (6 O)", "from_the_defect_Å": 2.51, "in_the_perfect_film": "Zn at 2.07 Å (4 O), In at 2.17 Å (6 O), In at 2.25 Å (5 O), In at 2.27 Å (6 O)", "moved_from_there_Å": 0.54, "initial-state_shift_in_r²SCAN_eV": -0.9, "of_which_the_change_from_the_perfect_film_eV": -0.73, "shift_with_the_hole_eV": {"r²SCAN": -1.22, "LAK": -1.22, "HSE06": -1.24}}, {"line": "Zn 2p of atom 62", "is": "the nearest metal to an H on metal", "neighbours": "O at 1.93, 1.98 and 2.02 Å; H at 1.66 Å; nearest metal Ga at 2.89 Å", "from_the_defect_Å": 1.66, "in_the_perfect_film": "O at 1.90, 1.90 and 1.92 Å; nearest metal Zn at 3.02 Å", "moved_from_there_Å": 0.37, "initial-state_shift_in_r²SCAN_eV": 0.47, "of_which_the_change_from_the_perfect_film_eV": -0.43, "shift_with_the_hole_eV": {"r²SCAN": 0.13, "LAK": 0.13, "HSE06": 0.13}}], "other_atoms_within_4_Å": {"columns": "the atom (and its neighbours), its distance from the defect in Å, its initial-state shift in r²SCAN, and the change in that from the perfect film, in eV", "rows": ["Zn 57 (3 O and 1 H, was 4 O) 1.73 -0.12 -0.06", "Ga 42 (4 O) 2.23 -0.48 -0.12", "O 82 (In2Ga) 2.49 -0.79 -0.23", "O 165 (GaZn2) 2.54 -0.74 -0.39", "O 133 (GaZn3) 2.64 0.10 -0.37", "O 111 (In2Zn2) 2.73 -0.05 -0.30", "In 19 (6 O) 2.78 -0.26 0.02", "In 17 (5 O) 2.96 -0.17 -0.24", "O 116 (InZn3) 3.00 0.14 -0.14", "O 85 (GaZn2, was InGaZn2) 3.03 -0.14 -0.14", "O 149 (InZn3) 3.05 0.11 0.01", "O 79 (In3) 3.15 -0.36 -0.13", "In 12 (5 O, was 6 O) 3.46 -0.01 -0.14", "Zn 59 (4 O) 3.50 -0.17 -0.07", "In 5 (6 O) 3.52 -0.34 -0.23", "O 105 (InGaZn2) 3.98 0.12 -0.03", "O 158 (InGaZn) 3.98 -0.27 -0.05"]}, "initial-state_shifts_in_r²SCAN_of_the_cell's_96_O": {"mean_change_from_the_perfect_film_of_the_11_within_4_Å_eV": -0.23, "greatest_eV": {"here": 1.01, "at_the_same_sites_in_the_perfect_film": 0.99}, "number_over_+0.8_eV": {"here": 1, "at_the_same_sites_in_the_perfect_film": 1}}, "rough_addition_to_the_shifts_beside_the_defect_if_it_were_alone,_with_no_background_or_free_carriers,_as_a_point_charge_in_the_film's_calculated_static_permittivity_eV": -0.2, "mean_seconds_for_one_hole_on_16_vCPUs,_with_the_last_two_starting_from_r²SCAN's_orbitals": {"the start in PBEsol": 277, "r²SCAN": 446, "LAK": 562, "HSE06": 3058}, "run_times": ["r²SCAN ground state, with core levels and field gradients, in VASP, 2 runs (168 to 169 atoms): 492 to 507 s each on 16 vCPUs (AMD EPYC).", "single points with a core hole in r²SCAN, then LAK, then HSE06, in VASP, 2 runs (169 atoms): 3,592 to 5,098 s each on 16 vCPUs (AMD EPYC).", "LAK ground state, with core levels and field gradients, in VASP (169 atoms): 760 s on 16 vCPUs (Intel Xeon).", "HSE06 ground state, with core levels and field gradients, in VASP (169 atoms): 3,243 s on 16 vCPUs (Intel Xeon)."]}